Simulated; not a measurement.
{"formula": "Y3ZrFe8", "space_group": "R3m", "property": "relaxed structure and formation energy", "method": {"name": "r²SCAN", "program": "dft", "known_error": "On magnetic metals in our tests, it missed measured formation enthalpies by 0.08 eV per atom and volumes by 2% on average. Its competing phases and elements may have used any of our builds. Put on one zero, their energies agreed within 0.13 meV per atom in nine of ten, but about one magnetic run in fifty ended in another state."}, "notes": ["A learned potential took the relaxation's first steps, and DFT finished it. No distortion of lower symmetry was looked for, except any that an order of spins or orbitals brings, so the crystal may be unstable against one.", "The hull is built from a list of measured and predicted phases of these elements, in the same method. Most of those were relaxed by a learned potential and then loosely by DFT, which in a few left the potential's cell as it was.", "In our tests the cohesive energies of 22 transition metals missed by 0.4 eV per atom on average, and a compound carries its elements' errors in proportion.", "The states at the Fermi level are averaged over about 0.1 eV.", "A label such as Y1 counts that element's sites, in the structure's order.", "The formation energy is relative to hcp Y (ferromagnetic in r²SCAN, unlike the real metal; the moments lower that metal by about 40 meV per Y atom), ω-Zr (lower in r²SCAN than its usual form) and ferromagnetic bcc Fe.", "Our list of phases has no other structure of this formula, so none was compared.", "r²SCAN puts the magnetic metals Cr, Fe and Co too low in energy beside many of their compounds, so one that has been made can seem unstable, most of all where that element is among its competing phases. In our tests, the formation energies of CoSb, Co₂P, Zr₂Co, HfCo₂, FeGe, FeSi and Cr₃Si lay about 0.1 to 0.2 eV per atom above measured ones, but those of Pt's alloys with Cr or Fe (CrPt₃, FePt, FePt₃ and Fe₃Pt) lay about as far below.", "r²SCAN can give a metal moments that are too large, or that the real one lacks, and can choose the wrong order."], "values": {"formation_energy_eV_per_atom": -0.02, "energy_above_hull_meV_per_atom": 44, "cohesive_energy_eV_per_atom": 4.63, "band_gap_eV": 0.0, "states_at_fermi_level_per_eV_per_atom": 0.61, "unenhanced_sommerfeld_coefficient_mJ_per_K2_per_mol_of_atoms": 1.44, "density_g_per_cm3": 6.89, "volume_Å3_per_atom": 16.16, "magnetic_order": "ferrimagnetic", "kind_of_order_is_decided_in_this_method": true, "net_moment_μB_per_formula_unit": 14.03, "dimensions_of_bonding": 3, "is_polar": true, "nearest_neighbours_Å": {"Fe–Fe": 2.55, "Zr–Fe": 2.98, "Y–Fe": 2.99}, "neighbours": {"Y1": "12 Fe (3 at 2.99, 6 at 3.00 and 3 at 3.02 Å), 3 Zr at 3.15 Å and 1 Y at 3.16 Å", "Y2": "12 Fe (3 at 3.02, 6 at 3.05 and 3 at 3.06 Å) and 4 Y at 3.16 Å", "Y3": "12 Fe (3 at 3.02, 6 at 3.04 and 3 at 3.08 Å), 1 Zr at 3.16 Å and 3 Y at 3.16 Å", "Zr": "12 Fe (3 at 2.98, 6 at 3.00 and 3 at 3.02 Å) and 4 Y (3 at 3.15 and 1 at 3.16 Å)", "Fe1": "6 Fe at 2.55 Å, 3 Zr at 3.02 Å and 3 Y at 3.02 Å [icosahedron]", "Fe2": "6 Fe at 2.61 Å and 6 Y at 3.02 Å [icosahedron]", "Fe3": "6 Fe at 2.55 to 2.61 Å, 4 Y (1 at 2.99, 2 at 3.04 and 1 at 3.06 Å) and 2 Zr at 3.00 Å [icosahedron]", "Fe4": "6 Fe at 2.55 to 2.61 Å, 1 Zr at 2.98 Å and 5 Y (2 at 3.00, 2 at 3.05 and 1 at 3.08 Å) [icosahedron]"}, "lowest_mixture_of_other_formulas": [{"formula": "YZr2Fe9", "space_group": "R-3m", "share_of_atoms": 0.5, "formation_energy_eV_per_atom": -0.117, "structure_is_from": "Alexandria"}, {"formula": "Y6Fe23", "space_group": "Fm-3m", "share_of_atoms": 0.368, "formation_energy_eV_per_atom": -0.017, "structure_is_from": "the Materials Project"}, {"formula": "Y", "share_of_atoms": 0.132}], "energy_above_that_mixture_meV_per_atom": 44}, "structure": {"cell": {"a": 5.154, "c": 25.287}, "sites": [["Y", "3a", 0, 0, 0], ["Y", "3a", 0, 0, 0.1251], ["Y", "3a", 0, 0, 0.5004], ["Zr", "3a", 0, 0, 0.6252], ["Fe", "3a", 0, 0, 0.3124], ["Fe", "3a", 0, 0, 0.8127], ["Fe", "9b", 0.1659, 0.8341, 0.8975], ["Fe", "9b", 0.1678, 0.8322, 0.3942]], "relaxed_in": "r²SCAN", "before_relaxation": {"source": "a calculated one from the Alexandria database", "space_group": "R3m", "cell": {"a": 5.106, "c": 25.013}, "sites": [["Y", "3a", 0, 0, 0], ["Y", "3a", 0, 0, 0.1253], ["Y", "3a", 0, 0, 0.5006], ["Zr", "3a", 0, 0, 0.6251], ["Fe", "3a", 0, 0, 0.3124], ["Fe", "3a", 0, 0, 0.8129], ["Fe", "9b", 0.1661, 0.8339, 0.8977], ["Fe", "9b", 0.1679, 0.8321, 0.3943]]}}, "notes_on_the_results": {"notes": ["The relaxed crystal is itself among the listed phases, one from Alexandria."]}, "run_times": {"relaxation_and_ground_state": ["The learned potential PET-OMat, first guess at the structure, which DFT may not use (12 atoms): 10 s on 4 vCPUs (AMD EPYC).", "r²SCAN single point (12 atoms, 50 k-points, spin-polarised): 26 s on 4 vCPUs (AMD EPYC).", "r²SCAN relaxation, 2 runs (12 atoms, spin-polarised): 26 s (242 k-points, 6 steps) and 34 s (196 k-points, 4 steps) on 16 vCPUs (AMD EPYC).", "r²SCAN single point, 17 runs (12 atoms, 256 k-points, light settings): from 12 s to 87 s (spin-polarised) on 4 vCPUs (AMD EPYC), summing to 11 min.", "r²SCAN single point, 45 runs (spin-polarised): from 12 s (24 atoms, 128 k-points, light settings) to 77 s (12 atoms, 256 k-points, light settings) on 16 vCPUs (AMD EPYC), summing to 22 min.", "r²SCAN single point with band energies (12 atoms, 500 k-points, bands at 150 k-points, spin-polarised): 41 s on 16 vCPUs (AMD EPYC).", "Together these used 7.2 vCPU-hours."]}}